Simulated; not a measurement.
{"formula": "YNi6Ge4", "space_group": "P-6m2", "property": "Bader charges", "method": {"name": "r²SCAN, with Bader's analysis of the density", "program": "our DFT code", "known_error": "In our tests on over 100 crystals, our DFT code's and VASP's mean charges of an element differed by 0.01 e in the median, and by about 0.3 e at most, in perchlorates, where our DFT code's match a calculation with all the electrons."}, "notes": ["Sites are numbered by element in the order of the structure's list, and are given only where an element's atoms differ by 0.05 e or more.", "A Bader charge is not an oxidation state: in a salt it's usually smaller, and in an alloy it also counts how the atoms share the space.", "Our own script averages the atoms' charges, and gives any maximum of the density on a bond between two like atoms of a non-metal or metalloid to those atoms.", "Electrons between the atoms, as in an electride, count as an atom's unless the density has a maximum there."], "values": {"mean_charges_e": {"Y": 1.7, "Ni": -0.18, "Ge": -0.16}, "charges_of_unlike_sites_e": {"Ni1": -0.11, "Ni2": -0.25, "Ge1": -0.02, "Ge2": -0.2}, "mean_basin_volumes_Å3": {"Y": 14.3, "Ni": 12.3, "Ge": 14.9}}, "structure": {"cell": {"a": 6.751, "c": 3.748}, "sites": [["Y", "1a", 0, 0, 0], ["Ni", "3j", 0.5369, 0.4631, 0], ["Ni", "3k", 0.2056, 0.7944, 0.5], ["Ge", "1c", "1/3", "2/3", 0], ["Ge", "3k", 0.8079, 0.1921, 0.5]], "relaxed_in": "r²SCAN", "starting_structure": "a calculated one from the Alexandria database"}, "ground_state": {"method": "r²SCAN", "program": "our DFT code", "energy_above_hull_meV_per_atom": 7, "magnetic_order": "none"}, "run_times": {"this_property": ["Our DFT code, r²SCAN single point with Bader charges (11 atoms, 832 k-points): 67 s on 4 vCPUs (AMD EPYC)."]}}